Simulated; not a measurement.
{"formula": "Ni2MnIn", "space_group": "Fm-3m", "property": "Raman spectrum", "method": {"name": "harmonic modes at Γ, from force constants by displacements in r²SCAN", "program": "The DFT code, with our own scripts for the modes and their symmetries", "known_error": "In our tests on 8 metals, half of 23 measured Raman lines were met within 2.1%, but three were 13 to 15% off."}, "notes": ["The lines' areas aren't calculated.", "Scattering by magnons is left out.", "The k-points can move a metal's low modes far: in our tests a denser mesh raised one by half in one metal, and made a large imaginary one real in another.", "The remaining notes are on the crystal's structure and ground state.", "r²SCAN can give a metal moments that are too large, or that the real one lacks, and can choose the wrong order."], "caution": "Some of these results are doubtful; see the notes after them.", "values": {"lines_allowed_by_symmetry": 1, "strongest_line_cm-1": 163, "strongest_line_percent_of_area": null, "strongest_line_efficiency_1e-9_per_cm_per_sr": null, "total_efficiency_1e-9_per_cm_per_sr": null, "lines": [{"frequency_cm-1": 163, "symmetry": "T2g", "kinetic_energy_and_motion": "Ni 100%"}], "optical_modes_by_where_symmetry_allows_them": {"Raman": "T2g", "infrared": "2T1u"}}, "structure": {"cell": {"a": 6.027}, "sites": [["Ni", "8c", 0.25, 0.25, 0.25], ["Mn", "4a", 0, 0, 0], ["In", "4b", 0.5, 0.5, 0.5]], "relaxed_in": "r²SCAN", "starting_structure": "a measured one from the Crystallography Open Database"}, "ground_state": {"method": "r²SCAN", "program": "dft", "energy_above_hull_meV_per_atom": 49, "magnetic_order": "ferromagnetic"}, "notes_on_the_results": {"notes": ["In r²SCAN the crystal has no gap, so any laser would be in resonance.", "A separate calculation of its harmonic spectrum, by frozen waves, found no imaginary mode at its own wavevectors.", "The remaining notes are on the crystal's structure and ground state.", "Another structure of this formula, one built by analogy with a form of Ni₂MnGa, in space group I4/mmm, lies 5 meV per atom below the crystal."]}, "run_times": {"this_property": ["r²SCAN finite-difference Γ-point phonons with their ground state (4 atoms, 16×16×16 k-mesh, spin-polarised): 98 s on 16 vCPUs (AMD EPYC)."]}}